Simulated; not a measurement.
{"formula": "NiPtSb4", "space_group": "P2/m", "property": "surface energy and work function", "of": {"face": "(1 0 0)", "termination": "half a plane of Ni, with Sb at 1.09 Å beneath it as cut"}, "method": {"name": "r²SCAN on a slab", "program": "dft", "known_error": "In our r²SCAN tests, work functions were 0.2 eV too low on average and up to 0.7 (37 faces of 16 crystals), and five elements' mean surface energies within 21% of measurement; compounds' are untested."}, "notes": ["The slab has no spin, so any moment that Ni would take up at the face is left out.", "The surface stress is rough: in our test on one face of a metal, it went from 0.8 to 1.9 N/m with the mesh and the thickness.", "The cut leaves half of one plane on each side, and a face that ends in a whole plane can have very different values.", "The cut breaks 11.7 Ni–Sb (2.53 to 2.60 Å) and 3.9 Sb–Sb (2.86 Å) bonds per nm², for the two new faces together.", "The slab is bare and stoichiometric. A learned potential (PET-OMat) chose its cut and starting positions, from which r²SCAN relaxed it. A reconstruction may have been missed, and no other thickness was tried.", "The values leave out spin–orbit coupling."], "caution": "Some of these results are doubtful; see the notes after them.", "structure": {"cell": {"a": 5.286, "b": 3.986, "c": 6.414, "beta": 90.61}, "sites": [["Ni", "1a", 0, 0, 0], ["Pt", "1h", 0.5, 0.5, 0.5], ["Sb", "2m", 0.2061, 0, 0.3572], ["Sb", "2n", 0.2744, 0.5, 0.8722]], "relaxed_in": "r²SCAN", "starting_structure": "a guess, made by putting other elements into another crystal's structure, and relaxing or resizing it with learned potentials", "slab": {"atoms": 36, "thickness_A": 15.9, "surface_cell": {"a": 7.55, "b": 7.55, "gamma": 63.7}}}, "values": {"surface_energy_J_per_m2": 0.87, "work_function_eV": 4.53, "tensile_surface_stress_averaged_over_directions_N_per_m": 0.7, "outer_atoms_move_out_from_slab_middle_A": {"Ni": -0.66}}, "ground_state": {"method": "r²SCAN", "program": "dft", "energy_above_hull_meV_per_atom": 11, "magnetic_order": "none"}, "notes_on_the_results": {"notes": ["Relaxing forms new Ni–Sb bonds of 2.59 Å in place of severed ones.", "It moves Sb atoms by up to 1.1 Å, so the values are of a face that has rearranged, and may no longer end as it was cut.", "Another cut of this face gives 0.85 J/m².", "The remaining notes are on the crystal's structure and ground state.", "Learned potentials relaxed some other structures of this formula and put them higher, and DFT didn't calculate them, so one may still be lower."]}, "run_times": {"this_property": ["The learned potential PET-OMat, first guess at the structure, which DFT may not use (6 atoms): 10 s on 4 vCPUs (AMD EPYC).", "The learned potential PET-OMat, screening and relaxations of candidate slabs, 3 runs (at most 112 atoms): from 40 s (1 face) to 3.5 min (14 faces) on 16 vCPUs (AMD EPYC), summing to 5.2 min.", "r²SCAN relaxation in a fixed cell, 4 runs (cell with vacuum): from 46 s (12 atoms, 70 k-points, 5 steps) to 2.1 min (30 atoms, 36 k-points, 6 steps) on 16 vCPUs (Intel Xeon), summing to 5.6 min.", "r²SCAN single point, 7 runs: from 11 s (6 atoms, 1,694 k-points) to 2.6 min (30 atoms, 81 k-points, cell with vacuum) on 16 vCPUs, summing to 8.0 min.", "Together these used 5.0 vCPU-hours.", "These runs were for 4 cuts of its faces together."]}}